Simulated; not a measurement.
{"formula": "Fr2Np3O8(TeO3)2", "space_group": "P-1", "property": "orbital make-up of the electronic states", "method": {"name": "r²SCAN+U (U = 1 eV on Np), with Löwdin's projections of the states", "program": "dft", "known_error": "We haven't tested it with a U on an f shell, and without a U another choice of orbitals often changes a share by 10 to 60% of itself, and typically moves a centre by 0.1 eV, or by 0.3 for an early metal's d and 0.7 for a metal's p."}, "notes": ["The DFT code projects the states on free atoms' orbitals, made orthogonal by Löwdin's method, and our own script averages over energy, so counts and shares are approximate.", "A shell's centre is the mean energy of the middle 80% of its filled states, over all its element's atoms, and its marks are the means around their 10% and 90% points. Its count includes its share of the bonds, so a formally empty shell has one too.", "What a shell has below the lowest energy that is counted, as in the 2s bands of N, O and F, is left out, so its count can be short.", "Energies are from the valence-band top, and states are counted down to −12 eV, or −17 for Te 5s. A shell may have gaps between its marks, so its centre is a mean and needn't be a level. Weight in a distant band can pull a mark far out, and the centre too.", "The U lowers the filled states of the shell that it acts on and raises the empty ones, so these figures depend on its size.", "In reality the 5f states of Np are much changed by spin–orbit coupling and by correlation, which are left out, so their figures are only a rough guide.", "The shares of the highest filled and the lowest empty state are means over any states that are degenerate with them. Those within 0.3 eV can differ, since a flatter band nearby can outweigh that state.", "The rest of the states lies in shells that aren't named, such as most elements' outer s, or in no orbital, as between the atoms. Most metals' empty p shells aren't projected on, so their neighbours' counts and shares take in part of that weight.", "The d shell of Np is wide enough to take in part of the neighbours' states, so its weight in the filled states can be too high.", "These states are calculated without spin–orbit coupling, which would split Te 5p.", "The remaining notes are on the crystal's structure and ground state.", "Nearly all the compounds of Fr from which the hull is built are copies of like elements' compounds, so a missing competing phase is likelier than usual.", "The ground state's moments on neptunium are the spins alone, without the orbital moments that spin–orbit coupling brings. The real moments on neptunium, and their order, may be quite different, or they may vanish.", "With spin–orbit coupling a gap in r²SCAN+U is usually too narrow, so it needn't be nearer the real one than the gap without.", "r²SCAN+U can choose the wrong magnetic order, or give one to a crystal that really has none."], "caution": "The crystal's structure or ground state is in some doubt; see the notes after the results.", "values": {"filled_shells": {"Np 6d": {"electrons_per_atom": 1.6, "centre_eV": -3.4, "lower_mark_eV": -5.1, "upper_mark_eV": -2.2}, "Np 5f": {"electrons_per_atom": 3.6, "centre_eV": -1.5, "lower_mark_eV": -3.0, "upper_mark_eV": 0.0}, "Te 5s": {"electrons_per_atom": 1.3, "centre_eV": -8.23, "lower_mark_eV": -9.7, "upper_mark_eV": -1.5}, "Te 5p": {"electrons_per_atom": 1.9, "centre_eV": -4.16, "lower_mark_eV": -5.5, "upper_mark_eV": -1.4}, "O 2p": {"electrons_per_atom": 4.6, "centre_eV": -2.45, "lower_mark_eV": -4.7, "upper_mark_eV": -0.8}}, "shares_within_0.3_eV_of_the_valence_band_top_percent": {"Np 5f": 61, "O 2p": 35, "the rest": 3}, "shares_within_0.3_eV_of_the_conduction_band_bottom_percent": {"Np 5f": 88, "O 2p": 8, "Te 5p": 1, "Np 6d": 1, "the rest": 2}, "shares_of_the_highest_filled_state_percent": {"Np 5f": 72, "O 2p": 24, "Te 5s": 1, "the rest": 3}, "shares_of_the_lowest_empty_state_percent": {"Np 5f": 91, "O 2p": 4, "Te 5p": 2, "Np 6d": 1, "the rest": 2}}, "structure": {"cell": {"a": 6.955, "b": 7.809, "c": 8.748, "alpha": 111.75, "beta": 98.78, "gamma": 99.85}, "sites": [["Fr", "2i", 0.2911, 0.6403, 0.1894], ["Np", "1a", 0, 0, 0], ["Np", "2i", 0.4034, 0.8171, 0.7759], ["Te", "2i", 0.1405, 0.3203, 0.4611], ["O", "2i", 0.0259, 0.757, 0.7556], ["O", "2i", 0.0427, 0.1707, 0.9093], ["O", "2i", 0.2027, 0.581, 0.5089], ["O", "2i", 0.3186, 0.9916, 0.0303], ["O", "2i", 0.3615, 0.2595, 0.3775], ["O", "2i", 0.3748, -0.0067, 0.6969], ["O", "2i", 0.4154, 0.6282, 0.8441]], "relaxed_in": "r²SCAN+U (U = 1 eV on Np)", "starting_structure": "a guess, made by putting other elements into another crystal's structure, with its cell estimated from like compounds, by learned potentials and a fit to DFT's volumes"}, "ground_state": {"method": "r²SCAN+U", "program": "dft", "energy_above_hull_meV_per_atom": 1, "magnetic_order": "antiferromagnetic"}, "notes_on_the_results": {"notes": ["The remaining notes are on the crystal's structure and ground state.", "The electrons with a U may settle in several states, and this is the lowest that a search found in this cell.", "The ground state's band edges weren't searched for again with spin–orbit coupling, so its gap with that may be too wide."]}, "run_times": {"this_property": ["r²SCAN+U single point with density of states (42 atoms, 36 k-points, 245-point k-mesh for the density of states, spin-polarised): 23 min on 16 vCPUs (Intel Xeon)."]}}